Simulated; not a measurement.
{"series": "On amorphous HfF₄, one Hf atom takes one I after another", "what_changes": "their number", "about": "These values are gathered from the members' own records, and the series may have further members that aren't given here. A pair of members is compared in the methods that have both. The methods disagree on it if two put it in opposite orders, each by more than any stated margin, and it's otherwise too close to tell if one is within that margin. Signs are counted likewise. A percentage is null where the mean size is within the margin. Agreement between methods doesn't show that they're right.", "quantities": [{"quantity": "the energy to take up the last ligand from its acid, in eV", "methods_and_checks": ["A model of a step in thermal atomic layer etching. Materials and reagents are varied systematically, so this pair needn't be a known or workable etch. Each value is the energy of its equation's right side less the left, so a large positive one is a very unfavourable step. What isn't in square brackets is a gas. Each gas is the one written molecule, though some would condense or form dimers, as those of Al and Ga do strongly. Plane-wave PAW DFT, with no zero-point terms. Learned potentials proposed the structures, r²SCAN+rVV10 converged them, and any other method is a single point on those. RPBE has no dispersion term, so can put a state that dispersion binds, as it does a large adsorbed molecule, far too high. This sort missed our check against the temperatures at which chlorosilanes and TiCl₄ begin to etch fluoride powders, which tests only an order. Over 17 cases, the energy of an atom's whole removal from one flat face in r²SCAN+rVV10 put 28 of 38 like pairs (74%) in the measured order, where the mark was 75% and chance gives 50%. Those cases rest on seven slabs, and no other ligand or sort of surface was tested. With two or more ligands on the atom, one search alone can miss a far lower form. "], "members": [{"member": "1", "note": "[surface] + HI → [Hf with 1 I] + HF. Its own record lists a doubt.", "r²SCAN+rVV10": 0.3, "HSE06-D3(BJ)": 0.15, "rev-vdW-DF2": 0.37, "ωB97M-V": 0.3}, {"member": "2", "note": "[Hf with 1 I] + HI → [Hf with 2 I] + HF. Its own record lists a doubt.", "r²SCAN+rVV10": 0.45, "HSE06-D3(BJ)": 0.25, "RPBE": 0.77, "ωB97M-V": 0.43}, {"member": "3", "note": "[Hf with 2 I] + HI → [Hf with 3 I] + HF. By a learned potential, the surface with 3 I on its Hf atom and 3 F fewer is metastable by about 0.3 eV. Its own record lists a doubt.", "r²SCAN+rVV10": 0.64, "HSE06-D3(BJ)": 0.42, "rev-vdW-DF2": 0.63, "RPBE": 0.95, "ωB97M-V": 0.6}, {"member": "4", "note": "[Hf with 3 I] + HI → [Hf with 4 I] + HF. By a learned potential, the surface with 4 I on its Hf atom and 4 F fewer is metastable by about 0.6 eV. Its own record lists a doubt.", "r²SCAN+rVV10": 1.16, "HSE06-D3(BJ)": 0.79, "rev-vdW-DF2": 1.02, "RPBE": 0.99, "ωB97M-V": 1.1}]}, {"quantity": "the energy for the atom to leave with its ligands, in eV", "methods_and_checks": ["A model of a step in thermal atomic layer etching. Materials and reagents are varied systematically, so this pair needn't be a known or workable etch. Each value is the energy of its equation's right side less the left, so a large positive one is a very unfavourable step. What isn't in square brackets is a gas. Each gas is the one written molecule, though some would condense or form dimers, as those of Al and Ga do strongly. Plane-wave PAW DFT, with no zero-point terms. Learned potentials proposed the structures, r²SCAN+rVV10 converged them, and any other method is a single point on those. RPBE has no dispersion term, so can put a state that dispersion binds, as it does a large adsorbed molecule, far too high. This sort missed our check against the temperatures at which chlorosilanes and TiCl₄ begin to etch fluoride powders, which tests only an order. Over 17 cases, the energy of an atom's whole removal from one flat face in r²SCAN+rVV10 put 28 of 38 like pairs (74%) in the measured order, where the mark was 75% and chance gives 50%. Those cases rest on seven slabs, and no other ligand or sort of surface was tested. With two or more ligands on the atom, one search alone can miss a far lower form. "], "members": [{"member": "1", "note": "[Hf with 1 I] → [vacancy] + HfF₃I. Its own record lists a doubt.", "r²SCAN+rVV10": 3.01, "HSE06-D3(BJ)": 2.8, "rev-vdW-DF2": 2.22, "ωB97M-V": 3.07}, {"member": "2", "note": "[Hf with 2 I] → [vacancy] + HfF₂I₂. Its own record lists a doubt.", "r²SCAN+rVV10": 2.88, "HSE06-D3(BJ)": 2.78, "rev-vdW-DF2": 2.1, "RPBE": 0.08, "ωB97M-V": 2.99}, {"member": "3", "note": "[Hf with 3 I] → [vacancy] + HfFI₃. By a learned potential, the surface with 3 I on its Hf atom and 3 F fewer is metastable by about 0.3 eV. Its own record lists a doubt.", "r²SCAN+rVV10": 2.58, "HSE06-D3(BJ)": 2.56, "rev-vdW-DF2": 1.82, "ωB97M-V": 2.74}, {"member": "4", "note": "[Hf with 4 I] → [vacancy] + HfI₄. By a learned potential, the surface with 4 I on its Hf atom and 4 F fewer is metastable by about 0.6 eV. Its own record lists a doubt.", "r²SCAN+rVV10": 1.76, "HSE06-D3(BJ)": 1.95, "rev-vdW-DF2": 1.15, "RPBE": -1.09, "ωB97M-V": 1.99}]}, {"quantity": "the energy of the whole removal from this site, in eV", "methods_and_checks": ["A model of a step in thermal atomic layer etching. Materials and reagents are varied systematically, so this pair needn't be a known or workable etch. Each value is the energy of its equation's right side less the left, so a large positive one is a very unfavourable step. What isn't in square brackets is a gas. Each gas is the one written molecule, though some would condense or form dimers, as those of Al and Ga do strongly. Plane-wave PAW DFT, with no zero-point terms. Learned potentials proposed the structures, r²SCAN+rVV10 converged them, and any other method is a single point on those. RPBE has no dispersion term, so can put a state that dispersion binds, as it does a large adsorbed molecule, far too high. This sort missed our check against the temperatures at which chlorosilanes and TiCl₄ begin to etch fluoride powders, which tests only an order. Over 17 cases, the energy of an atom's whole removal from one flat face in r²SCAN+rVV10 put 28 of 38 like pairs (74%) in the measured order, where the mark was 75% and chance gives 50%. Those cases rest on seven slabs, and no other ligand or sort of surface was tested. With two or more ligands on the atom, one search alone can miss a far lower form. "], "members": [{"member": "1", "note": "[surface] + HI → [vacancy] + HfF₃I + HF. Its own record lists a doubt.", "r²SCAN+rVV10": 3.31, "HSE06-D3(BJ)": 2.95, "rev-vdW-DF2": 2.59, "RPBE": 1.06, "ωB97M-V": 3.37}, {"member": "2", "note": "[surface] + 2 HI → [vacancy] + HfF₂I₂ + 2 HF. Its own record lists a doubt.", "r²SCAN+rVV10": 3.64, "HSE06-D3(BJ)": 3.17, "rev-vdW-DF2": 2.95, "RPBE": 1.43, "ωB97M-V": 3.71}, {"member": "3", "note": "[surface] + 3 HI → [vacancy] + HfFI₃ + 3 HF. Its own record lists a doubt.", "r²SCAN+rVV10": 3.97, "HSE06-D3(BJ)": 3.37, "rev-vdW-DF2": 3.31, "RPBE": 1.81, "ωB97M-V": 4.07}, {"member": "4", "note": "[surface] + 4 HI → [vacancy] + HfI₄ + 4 HF. Its own record lists a doubt.", "r²SCAN+rVV10": 4.3, "HSE06-D3(BJ)": 3.55, "rev-vdW-DF2": 3.66, "RPBE": 2.19, "ωB97M-V": 4.42}], "agreement": {"margin": 0.03, "all methods but RPBE": {"on_each_member's_sign": {"agree": 4, "disagree": 0}, "on_each_pair's_order": {"agree": 6, "disagree": 0}}, "all methods": {"on_each_member's_sign": {"agree": 4, "disagree": 0}, "on_each_pair's_order": {"agree": 6, "disagree": 0}}, "HSE06-D3(BJ) against r²SCAN+rVV10": {"on_each_member's_sign": {"agree": 4, "disagree": 0}, "on_each_pair's_order": {"agree": 6, "disagree": 0}, "mean_difference": -0.545, "mean_absolute_difference_as_percent_of_the_mean_size": 14.3, "mean_absolute_difference_in_changes_between_members_as_percent_of_their_mean_size": 39.4}, "rev-vdW-DF2 against r²SCAN+rVV10": {"on_each_member's_sign": {"agree": 4, "disagree": 0}, "on_each_pair's_order": {"agree": 6, "disagree": 0}, "mean_difference": -0.677, "mean_absolute_difference_as_percent_of_the_mean_size": 17.8, "mean_absolute_difference_in_changes_between_members_as_percent_of_their_mean_size": 8.2}, "ωB97M-V against r²SCAN+rVV10": {"on_each_member's_sign": {"agree": 4, "disagree": 0}, "on_each_pair's_order": {"agree": 6, "disagree": 0}, "mean_difference": 0.0875, "mean_absolute_difference_as_percent_of_the_mean_size": 2.3, "mean_absolute_difference_in_changes_between_members_as_percent_of_their_mean_size": 6.4}, "RPBE against r²SCAN+rVV10": {"on_each_member's_sign": {"agree": 4, "disagree": 0}, "on_each_pair's_order": {"agree": 6, "disagree": 0}, "mean_difference": -2.18, "mean_absolute_difference_as_percent_of_the_mean_size": 57.4, "mean_absolute_difference_in_changes_between_members_as_percent_of_their_mean_size": 14.2}}}, {"quantity": "the energy to take up the last ligand from another reagent, in eV", "methods_and_checks": ["A model of a step in thermal atomic layer etching. Materials and reagents are varied systematically, so this pair needn't be a known or workable etch. Each value is the energy of its equation's right side less the left, so a large positive one is a very unfavourable step. What isn't in square brackets is a gas. Each gas is the one written molecule, though some would condense or form dimers, as those of Al and Ga do strongly. Plane-wave PAW DFT, with no zero-point terms. Learned potentials proposed the structures, r²SCAN+rVV10 converged them, and any other method is a single point on those. RPBE has no dispersion term, so can put a state that dispersion binds, as it does a large adsorbed molecule, far too high. This sort missed our check against the temperatures at which chlorosilanes and TiCl₄ begin to etch fluoride powders, which tests only an order. Over 17 cases, the energy of an atom's whole removal from one flat face in r²SCAN+rVV10 put 28 of 38 like pairs (74%) in the measured order, where the mark was 75% and chance gives 50%. Those cases rest on seven slabs, and no other ligand or sort of surface was tested. With two or more ligands on the atom, one search alone can miss a far lower form. "], "members": [{"member": "1", "note": "[surface] + SiI₄ → [Hf with 1 I] + SiFI₃. Its own record lists a doubt.", "r²SCAN+rVV10": -0.27, "HSE06-D3(BJ)": -0.23, "rev-vdW-DF2": -0.13, "RPBE": 0.1, "ωB97M-V": -0.27}, {"member": "2", "note": "[Hf with 1 I] + SiI₄ → [Hf with 2 I] + SiFI₃. Its own record lists a doubt.", "r²SCAN+rVV10": -0.12, "HSE06-D3(BJ)": -0.13, "rev-vdW-DF2": -0.01, "RPBE": 0.29, "ωB97M-V": -0.15}, {"member": "3", "note": "[Hf with 2 I] + SiI₄ → [Hf with 3 I] + SiFI₃. By a learned potential, the surface with 3 I on its Hf atom and 3 F fewer is metastable by about 0.3 eV. Its own record lists a doubt.", "r²SCAN+rVV10": 0.06, "HSE06-D3(BJ)": 0.04, "rev-vdW-DF2": 0.13, "ωB97M-V": 0.02}, {"member": "4", "note": "[Hf with 3 I] + SiI₄ → [Hf with 4 I] + SiFI₃. By a learned potential, the surface with 4 I on its Hf atom and 4 F fewer is metastable by about 0.6 eV. Its own record lists a doubt.", "r²SCAN+rVV10": 0.59, "HSE06-D3(BJ)": 0.42, "rev-vdW-DF2": 0.51, "RPBE": 0.5, "ωB97M-V": 0.53}]}, {"quantity": "the energy of the whole removal from this site by that reagent, in eV", "methods_and_checks": ["A model of a step in thermal atomic layer etching. Materials and reagents are varied systematically, so this pair needn't be a known or workable etch. Each value is the energy of its equation's right side less the left, so a large positive one is a very unfavourable step. What isn't in square brackets is a gas. Each gas is the one written molecule, though some would condense or form dimers, as those of Al and Ga do strongly. Plane-wave PAW DFT, with no zero-point terms. Learned potentials proposed the structures, r²SCAN+rVV10 converged them, and any other method is a single point on those. RPBE has no dispersion term, so can put a state that dispersion binds, as it does a large adsorbed molecule, far too high. This sort missed our check against the temperatures at which chlorosilanes and TiCl₄ begin to etch fluoride powders, which tests only an order. Over 17 cases, the energy of an atom's whole removal from one flat face in r²SCAN+rVV10 put 28 of 38 like pairs (74%) in the measured order, where the mark was 75% and chance gives 50%. Those cases rest on seven slabs, and no other ligand or sort of surface was tested. With two or more ligands on the atom, one search alone can miss a far lower form. "], "members": [{"member": "1", "note": "[surface] + SiI₄ → [vacancy] + HfF₃I + SiFI₃. Its own record lists a doubt.", "r²SCAN+rVV10": 2.74, "HSE06-D3(BJ)": 2.57, "rev-vdW-DF2": 2.09, "ωB97M-V": 2.8}, {"member": "2", "note": "[surface] + 2 SiI₄ → [vacancy] + HfF₂I₂ + 2 SiFI₃. Its own record lists a doubt.", "r²SCAN+rVV10": 2.49, "HSE06-D3(BJ)": 2.42, "rev-vdW-DF2": 1.95, "ωB97M-V": 2.56}, {"member": "3", "note": "[surface] + 3 SiI₄ → [vacancy] + HfFI₃ + 3 SiFI₃. Its own record lists a doubt.", "r²SCAN+rVV10": 2.26, "HSE06-D3(BJ)": 2.25, "rev-vdW-DF2": 1.81, "ωB97M-V": 2.34}, {"member": "4", "note": "[surface] + 4 SiI₄ → [vacancy] + HfI₄ + 4 SiFI₃. Its own record lists a doubt.", "r²SCAN+rVV10": 2.02, "HSE06-D3(BJ)": 2.05, "rev-vdW-DF2": 1.65, "ωB97M-V": 2.12}]}]}